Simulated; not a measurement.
{"material": "amorphous SrTiO₃", "defect": "In in place of Ti", "method": "These results are calculated by density functional theory, in the hybrid HSE06 unless a key names another functional. The film is modelled by 6 periodic cells, with no surface, which were chosen from 8 for a low energy and a wide gap. First the learned potential PET-MAD-S 1.6 quenched them from the melt at about 60 K/ps, with springs to keep hot anions from pairing. r²SCAN then aged each by keeping whichever of over 100 local disturbances lowered it, and r²SCAN+rVV10 relaxed it to zero stress. Plain r²SCAN then relaxed its atoms once more. Each site is a random Ti atom of a cell. The film only relaxes about the defect, and isn't melted or annealed with it, so an impurity that was there during growth may be bonded otherwise. Our plane-wave PAW DFT code relaxed each charge at fixed volume and spin, first in r²SCAN (500 eV) from distorted starts and from the neighbouring charges' structures, and then in HSE06 (450 eV) from the best of those, at Γ. Spin–orbit coupling and zero-point motion are left out. Charged cells have Kumagai and Oba's correction, and vertical levels that of Gake et al., both in our own code, with the film's dielectric constants from perturbation theory in r²SCAN, at Γ in one to three of its cells.", "known_error": "In our tests, mostly on vacancies, H and main-group guests in oxides and nitrides, a site's thermodynamic level in HSE06 moved by 0.05 eV in VASP at the same structures (root mean square), by 0.2 in a cell four times as large, and by 0.2 with 60% more starts, which moved a mean of six sites by 0.1. Most hardly moved, and a few by 1 eV or more. Those starts moved HSE06's vertical levels by 0.4 eV, and formation energies in both HSE06 and r²SCAN by 0.2, apart from two sites in Si₃N₄. Where we compared them, HSE06's gaps of such cells lay from about 1.5 eV under measured ones (SiO₂ and AlN) to about 1 over (Nb₂O₅), so whether a level near an edge is in a real film's gap isn't settled.", "check_against_measurements": "In HSE06, eleven vertical levels in amorphous oxides were 0.9 eV from measured absorption, photoemission and detrapping energies (root mean square), which misses our bar of 0.6, though an absorption also has the attraction that these leave out. The error in a change was 1.2 eV, against 2.1 for predicting none. HSE06's thermodynamic levels in two silicate glasses failed against redox potentials in melts: under 80% of pairs were in order, and changes were worse than predicting none. A melt compensates each charge and these cells don't, and the errors follow the defect's charge, by about 1 eV for each unit.", "definitions": "A level is the Fermi level at which two relaxed charges are equal in energy, whatever barrier lies between them. A vertical level keeps the atoms of its first charge, and has no attraction between electron and hole. Each method's edges are its own highest filled and lowest empty levels of the same cell with nothing added. They can be tail states, and they and the film's own traps can lie on the miscoordinated atoms that a fast quench leaves. U is the level at which a charge gains an electron less that at which it loses one. It is given only at sites where every carrier is on or beside the defect, and the spin on the In changes in both steps with no bond between anions made or broken, so its mean needn't be the difference of the mean levels. A carrier counts as spread if under about half of it lies in a sphere of 15 atoms' volume. So small a cell can't hold a shallow, hydrogen-like state. A state with no unpaired electron is spin-restricted. Each method has its own state of each charge, which is the lowest that it found, except that one with a spread carrier has to be 0.7 eV lower to count, and one with a carrier trapped elsewhere 0.5 eV. Charges that weren't tried can be lower, as the film itself can trap further carriers. A bond is any contact within 0.45 Å of the covalent radii's sum that no third atom bridges at over 80°. Formation energies have the Fermi level at the method's own valence edge, and exchange atoms with tetragonal In and ω-Ti. They leave out what the glass itself gained, where undoing the defect shows a gain. If the In held all the change, its formal valence would be the charge plus 4. An atom's spin or share is that in its Voronoi cell.", "charges_tried": ["0", "−1", "−2", "−3"], "site": "5 of 6", "place_angstrom": [3.36, 10.01, 7.39], "bonds_of_the_Ti_that_was_there_in_r2scan": "O at 1.77, O at 1.79, O at 1.80, O at 1.86 Å", "the_host_cells_atoms_by_number_of_bonds_in_r2scan": {"O": {"3": 14, "4": 40, "5": 9}, "Sr": {"4": 1, "6": 6, "7": 7, "8": 6, "9": 1}, "Ti": {"4": 6, "5": 13, "6": 2}}, "structure_before_relaxing_made_from_the_r2scan_host": {"lattice_angstrom": [[11.443, -0.013, 0.258], [-0.013, 11.755, 0.072], [0.257, 0.072, 11.609]], "positions_angstrom": {"O1": [4.34, 10.7, 6.06], "O2": [10.45, 4.38, 7.24], "O3": [7.35, 6.31, 5.52], "O4": [7.65, 3.07, 11.07], "O5": [8.43, 11.63, 3.08], "O6": [7.94, 4.73, 8.48], "O7": [0.7, 8.06, 2.17], "O8": [5.87, 0.9, 9.44], "O9": [1.6, 5.86, 6.23], "O10": [5.64, 9.7, 1.68], "O11": [1.73, 10.76, 7.33], "O12": [8.86, 8.79, 3.14], "O13": [4.1, 3.38, 1.82], "O14": [6.1, 6.74, 1.42], "O15": [4.25, 10.27, 8.9], "O16": [2.01, 8.02, 4.52], "O17": [1.62, 9.99, 0.01], "O18": [11.07, 3.3, 2.22], "O19": [4.12, 8.38, 11.64], "O20": [3.61, 1.68, 7.8], "O21": [8.29, 1.1, 8.62], "O22": [6.29, 0.63, 0.4], "O23": [1.92, 2.21, 3.44], "O24": [10.92, 5.05, 10.88], "O25": [8.32, 4.06, 1.99], "O26": [9.1, 7.48, 9.55], "O27": [6.93, 8.7, 7.88], "O28": [6.78, 1.25, 5.83], "O29": [1.42, 7.29, 11.26], "O30": [10.83, 2.08, 9.35], "O31": [1.5, 4.2, 8.92], "O32": [3.28, 1.31, 10.6], "O33": [2.77, 9.96, 2.52], "O34": [6.41, 3.87, 4.33], "O35": [11.38, 11.18, 10.35], "O36": [10.83, 11.77, 7.63], "O37": [3.12, 6.99, 1.96], "O38": [9.72, 2.62, 4.62], "O39": [10.05, 9.52, 0.48], "O40": [3.29, 8.16, 7.22], "O41": [9.75, 6.94, 1.4], "O42": [9.05, 0.6, 10.99], "O43": [6.82, 9.38, 10.59], "O44": [9.16, 10.25, 9.05], "O45": [3.76, 3.14, 5.32], "O46": [4.75, 3.79, 9.49], "O47": [4.45, 5.95, 5.08], "O48": [1.23, 6.91, 8.7], "O49": [-0.01, 8.61, 6.85], "O50": [5.95, 3.65, 6.85], "O51": [1.03, 10.86, 4.77], "O52": [1.07, 2.55, 6.78], "O53": [9.89, 10.51, 5.44], "O54": [0.07, 0.87, 0.72], "O55": [2.14, 4.75, 11.5], "O56": [11.34, 10.33, 2.57], "O57": [6.95, 10.01, 5.02], "O58": [4.85, 1.55, 3.76], "O59": [4.7, 8.03, 3.62], "O60": [6.16, 5.99, 10.2], "O61": [2.41, 4.99, 3.53], "O62": [5.42, 6.05, 7.55], "O63": [10.15, 5.37, 3.9], "Sr64": [5.04, 10.84, 3.7], "Sr65": [5.62, 8.16, 5.9], "Sr66": [10.92, 0.76, 3.5], "Sr67": [7.92, 6.43, 3.09], "Sr68": [4.25, 5.22, 0.27], "Sr69": [1.53, 0.77, 8.87], "Sr70": [3.31, 4.34, 7.3], "Sr71": [9.17, 6.46, 7.28], "Sr72": [0.46, 4.13, 4.95], "Sr73": [6.42, 2.5, 1.97], "Sr74": [8.48, 2.77, 6.85], "Sr75": [2.6, 0.95, 5.59], "Sr76": [4.97, 7.93, 9.34], "Sr77": [6.53, 11.28, 7.51], "Sr78": [7.78, 10.48, 0.9], "Sr79": [8.44, 5.74, 11.17], "Sr80": [11.22, 8.72, 9.87], "Sr81": [4.69, 10.92, 11.26], "Sr82": [1.95, 2.4, 0.84], "Sr83": [0.48, 5.67, 1.74], "Sr84": [10.16, 2.73, 11.69], "Ti85": [7.4, 1.41, 10.54], "Ti86": [1.54, 7.42, 6.98], "Ti87": [4.41, 1.97, 9.35], "Ti88": [3.33, 3.31, 3.5], "Ti89": [9.64, 3.79, 3.23], "Ti90": [9.81, 0.26, 9.21], "Ti91": [7.98, 8.91, 9.33], "Ti92": [11.54, 3.4, 8.27], "Ti93": [1.34, 9.54, 3.39], "Ti94": [11.37, 10.42, 6.56], "Ti95": [6.2, 4.89, 8.77], "Ti96": [5.63, 2.43, 5.22], "Ti97": [8.51, 10.29, 4.24], "Ti98": [2.12, 8.31, 0.69], "Ti99": [4.94, 8.05, 1.75], "Ti100": [3.2, 6.8, 3.87], "Ti101": [0.03, 10.91, 0.3], "Ti102": [1.11, 5.52, 10.19], "Ti103": [10.31, 8.51, 1.99], "Ti104": [5.98, 5.17, 5.72], "In105": [3.36, 10.01, 7.39]}}, "gap_in_hse06_ev": 4.97, "gap_in_r2scan_ev": 3.64, "levels": [{"charges": "0/−1", "above_valence_edge_in_hse06_ev": 1.05, "below_conduction_edge_in_hse06_ev": 3.92, "above_valence_edge_in_r2scan_ev": 0.28, "notes_on_hse06": ["Here the spin changes on the atoms beside the In, and hardly on the In itself."]}, {"charges": "−1/−2", "above_valence_edge_in_hse06_ev": 4.75, "below_conduction_edge_in_hse06_ev": 0.21, "above_valence_edge_in_r2scan_ev": 4.05}, {"charges": "−2/−3", "above_valence_edge_in_hse06_ev": 3.17, "below_conduction_edge_in_hse06_ev": 1.8, "above_valence_edge_in_r2scan_ev": 2.48}, {"charges": "−1/−3", "above_valence_edge_in_hse06_ev": 3.96, "below_conduction_edge_in_hse06_ev": 1.0, "above_valence_edge_in_r2scan_ev": 3.27}], "vertical_levels": [{"from_charge": "0", "to_charge": "−1", "above_valence_edge_in_hse06_ev": 2.38, "below_conduction_edge_in_hse06_ev": 2.59}, {"from_charge": "−2", "to_charge": "−1", "above_valence_edge_in_hse06_ev": 1.42, "below_conduction_edge_in_hse06_ev": 3.55}, {"from_charge": "−2", "to_charge": "−3", "above_valence_edge_in_hse06_ev": 4.14, "below_conduction_edge_in_hse06_ev": 0.83}, {"from_charge": "−3", "to_charge": "−2", "above_valence_edge_in_hse06_ev": 2.16, "below_conduction_edge_in_hse06_ev": 2.8}], "u_by_charge_in_hse06_ev": {"−2": -1.58}, "states_in_hse06": [{"charge": "0", "unpaired_electrons": 1, "carriers": "on or beside the defect", "lowest_of_the_charges_tried_at_fermi_levels": "below 1.05 eV", "formation_energy_in_r2scan_ev": 8.05, "bonds_of_the_added_In": "O at 1.97, O at 1.99, O at 2.04, O at 2.09 Å", "atoms_with_most_spin": [{"atom": "O15", "spin": 0.93, "from_the_added_atom_angstrom": 2.1, "bonds": "In at 2.09, Sr at 2.51, Sr at 2.66 Å"}], "other_minima": [{"uncorrected_energy_over_this_in_hse06_ev": -0.07, "unpaired_electrons": 1, "carriers": "some trapped elsewhere in the film"}], "unpaired_electrons_tried_in_either_method": [1], "starts": {"HSE06": 4, "r²SCAN": 12}, "largest_force_ev_per_angstrom": 0.012, "relaxed_positions_of_atoms_that_moved_over_0.15_angstrom": {"O1": [4.65, 10.85, 5.97], "O4": [7.48, 3.09, 10.98], "O5": [8.26, 11.34, 3.06], "O8": [5.85, 0.73, 9.36], "O11": [1.66, 11.0, 7.23], "O12": [9.07, 8.56, 3.38], "O15": [3.97, 10.35, 9.41], "O20": [3.56, 1.53, 7.84], "O21": [8.31, 1.26, 8.61], "O24": [10.85, 5.19, 10.85], "O26": [9.13, 7.59, 9.2], "O27": [6.52, 8.98, 8.08], "O28": [6.81, 1.32, 5.56], "O33": [2.71, 9.83, 2.31], "O34": [6.41, 4.08, 4.3], "O36": [10.66, 11.57, 7.76], "O42": [8.98, 0.74, 11.03], "O43": [7.12, 8.66, 10.85], "O44": [8.75, 10.45, 9.3], "O46": [4.79, 3.62, 9.36], "O49": [0.11, 8.7, 6.79], "O51": [1.19, 10.83, 4.68], "O53": [10.1, 10.74, 5.32], "O57": [7.29, 9.91, 5.26], "O58": [4.91, 1.75, 3.6], "Sr64": [5.76, 11.22, 3.83], "Sr68": [4.14, 5.33, 0.34], "Sr71": [9.28, 6.36, 7.16], "Sr73": [6.32, 2.67, 1.75], "Sr76": [4.88, 7.85, 9.44], "Sr77": [6.84, 11.38, 7.36], "Sr78": [7.72, 10.46, 0.75], "Sr79": [8.32, 6.22, 11.16], "Sr81": [4.37, 11.06, 11.78], "Sr84": [10.02, 2.91, 11.63], "Ti96": [5.68, 2.59, 5.11], "Ti97": [8.73, 10.16, 4.28], "In105": [3.46, 10.17, 7.39]}}, {"charge": "−1", "unpaired_electrons": 0, "lowest_of_the_charges_tried_at_fermi_levels": "above 1.05 eV and below 3.96 eV", "formation_energy_in_r2scan_ev": 8.33, "correction_included_in_hse06_ev": 0.09, "bonds_of_the_added_In": "O at 1.98, O at 1.98, O at 2.05, O at 2.10 Å", "other_minima": [{"uncorrected_energy_over_this_in_hse06_ev": 1.2, "unpaired_electrons": 0}], "unpaired_electrons_tried_in_either_method": [0], "starts": {"HSE06": 2, "r²SCAN": 14}, "largest_force_ev_per_angstrom": 0.046, "relaxed_positions_of_atoms_that_moved_over_0.15_angstrom": {"O1": [4.71, 10.93, 6.02], "O2": [10.51, 4.31, 7.36], "O3": [7.35, 6.48, 5.64], "O4": [7.76, 3.07, 10.97], "O5": [8.51, 11.44, 3.33], "O6": [7.89, 4.88, 8.53], "O7": [0.37, 8.01, 2.22], "O9": [1.81, 5.98, 6.1], "O10": [5.49, 9.9, 2.05], "O11": [1.62, 11.0, 7.18], "O12": [8.62, 8.63, 2.99], "O13": [4.03, 3.57, 1.79], "O14": [5.77, 6.95, 1.83], "O15": [3.67, 10.26, 9.45], "O16": [1.7, 8.11, 4.6], "O17": [1.3, 9.9, -0.05], "O19": [3.98, 8.45, 11.92], "O20": [3.51, 1.52, 7.95], "O21": [8.43, 1.29, 8.62], "O26": [8.97, 7.58, 9.46], "O27": [6.49, 8.91, 8.16], "O28": [6.84, 1.38, 5.66], "O30": [11.07, 1.82, 9.25], "O32": [3.51, 1.33, 10.77], "O33": [2.37, 9.72, 2.38], "O34": [6.49, 4.16, 4.34], "O35": [11.17, 10.96, 10.2], "O36": [10.44, 11.47, 7.37], "O37": [2.86, 7.05, 2.22], "O39": [9.83, 9.39, 0.4], "O41": [9.57, 6.77, 1.28], "O43": [6.76, 9.28, 10.89], "O44": [8.69, 10.42, 9.04], "O46": [4.81, 3.7, 9.37], "O48": [1.49, 6.82, 8.77], "O49": [0.18, 8.62, 7.14], "O51": [1.01, 11.01, 4.62], "O52": [1.18, 2.66, 6.6], "O53": [10.39, 9.64, 5.15], "O54": [0.15, 0.81, 0.46], "O56": [11.07, 10.37, 2.44], "O57": [7.41, 9.88, 5.35], "O58": [5.08, 1.82, 3.57], "O59": [4.31, 8.17, 3.93], "O60": [6.03, 5.99, 10.34], "Sr64": [5.9, 11.35, 4.0], "Sr65": [5.61, 8.33, 5.97], "Sr67": [7.74, 6.28, 3.12], "Sr68": [4.1, 5.58, 0.53], "Sr69": [1.77, 0.3, 9.34], "Sr73": [6.29, 2.72, 1.66], "Sr76": [4.63, 7.98, 9.48], "Sr77": [6.91, 11.38, 7.42], "Sr78": [7.69, 10.48, 1.03], "Sr79": [8.5, 5.7, 11.0], "Sr80": [11.23, 8.53, 9.94], "Sr81": [4.77, 10.94, 11.44], "Sr84": [10.26, 2.69, 11.55], "Ti86": [1.69, 7.46, 7.06], "Ti91": [7.73, 8.95, 9.45], "Ti92": [11.68, 3.22, 8.22], "Ti93": [1.01, 9.52, 3.44], "Ti94": [11.53, 10.34, 6.56], "Ti96": [5.74, 2.65, 5.1], "Ti97": [8.81, 9.97, 4.28], "Ti98": [1.96, 8.37, 0.86], "Ti99": [4.66, 8.3, 2.12], "Ti100": [2.97, 6.85, 4.13], "Ti101": [-0.21, 10.82, 0.3], "Ti103": [10.07, 8.33, 1.86], "Ti104": [5.97, 5.34, 5.82], "In105": [3.53, 10.3, 7.48]}}, {"charge": "−2", "unpaired_electrons": 1, "carriers": "on or beside the defect", "formation_energy_in_r2scan_ev": 12.38, "correction_included_in_hse06_ev": 0.24, "bonds_of_the_added_In": "O at 2.04, O at 2.06, O at 2.08, Ti at 3.32 Å", "atoms_with_most_spin": [{"atom": "In105", "spin": 0.47}, {"atom": "O15", "spin": 0.14, "from_the_added_atom_angstrom": 2.1, "bonds": "In at 2.08, Sr at 2.44, Sr at 2.57, Sr at 2.65, Sr at 2.90 Å"}], "unpaired_electrons_tried_in_either_method": [1], "starts": {"HSE06": 3, "r²SCAN": 20}, "largest_force_ev_per_angstrom": 0.018, "relaxed_positions_of_atoms_that_moved_over_0.15_angstrom": {"O2": [10.27, 3.74, 7.33], "O3": [7.48, 6.36, 5.67], "O4": [7.78, 3.0, 11.13], "O5": [8.06, 11.53, 3.13], "O6": [7.78, 4.72, 8.89], "O7": [0.56, 8.03, 2.12], "O9": [-0.34, 6.39, 6.02], "O10": [5.52, 9.79, 1.97], "O11": [1.64, 11.1, 7.15], "O14": [5.89, 6.9, 1.85], "O15": [3.92, 10.26, 9.08], "O16": [1.69, 8.06, 4.61], "O18": [11.16, 3.3, 1.94], "O19": [4.1, 8.4, 11.84], "O20": [3.6, 1.66, 7.98], "O21": [8.41, 1.1, 8.75], "O23": [2.1, 2.09, 3.28], "O24": [10.92, 5.2, 10.78], "O26": [8.94, 7.46, 9.51], "O27": [6.69, 8.89, 8.03], "O30": [11.21, 1.8, 9.47], "O31": [1.34, 4.24, 8.71], "O32": [3.47, 1.31, 10.78], "O33": [2.63, 9.71, 2.36], "O34": [6.66, 3.95, 4.48], "O35": [11.35, 10.97, 10.31], "O36": [10.61, 11.9, 7.59], "O37": [2.95, 7.01, 2.15], "O38": [9.96, 2.53, 4.37], "O40": [2.33, 6.11, 5.94], "O41": [9.6, 6.91, 1.38], "O47": [4.7, 5.89, 4.96], "O48": [1.11, 6.93, 8.43], "O49": [-0.01, 9.0, 6.83], "O51": [1.15, 10.89, 4.62], "O52": [1.21, 2.55, 6.54], "O53": [10.04, 11.09, 5.22], "O54": [0.2, 0.8, 0.58], "O55": [2.13, 4.8, 11.28], "O57": [7.29, 10.01, 5.3], "O58": [5.02, 1.78, 3.67], "O59": [4.35, 8.11, 3.96], "O60": [6.0, 6.07, 10.39], "O63": [10.25, 5.27, 3.68], "Sr64": [5.62, 11.21, 3.93], "Sr65": [5.84, 8.24, 5.89], "Sr66": [11.33, 0.81, 3.38], "Sr67": [7.94, 6.33, 3.2], "Sr68": [4.13, 5.49, 0.5], "Sr69": [1.92, 0.22, 9.26], "Sr71": [9.15, 5.99, 7.48], "Sr72": [0.42, 4.34, 5.03], "Sr73": [6.42, 2.57, 1.83], "Sr74": [9.0, 1.73, 6.42], "Sr75": [2.77, 0.9, 5.62], "Sr76": [4.89, 8.06, 9.53], "Sr77": [6.2, 11.32, 7.62], "Sr80": [11.11, 8.61, 9.79], "Sr81": [4.71, 10.92, 11.44], "Sr82": [2.0, 2.51, 0.74], "Sr83": [0.51, 5.68, 1.58], "Sr84": [10.28, 2.72, 11.51], "Ti86": [1.01, 7.28, 6.55], "Ti89": [9.77, 3.72, 3.02], "Ti90": [9.91, 0.17, 9.28], "Ti92": [11.65, 3.02, 8.17], "Ti94": [11.47, 10.68, 6.52], "Ti95": [6.07, 4.99, 8.93], "Ti96": [5.73, 2.58, 5.26], "Ti97": [8.68, 10.34, 4.27], "Ti99": [4.71, 8.19, 2.12], "Ti100": [3.07, 6.68, 4.19], "Ti102": [1.1, 5.59, 9.99], "Ti104": [6.09, 5.24, 5.84], "In105": [3.16, 9.72, 7.22]}}, {"charge": "−3", "unpaired_electrons": 0, "carriers": "on or beside the defect", "lowest_of_the_charges_tried_at_fermi_levels": "above 3.96 eV", "formation_energy_in_r2scan_ev": 14.86, "correction_included_in_hse06_ev": 0.73, "bonds_of_the_added_In": "O at 2.13, O at 2.14, O at 2.25, Ti at 3.14, Sr at 3.23 Å", "other_minima": [{"uncorrected_energy_over_this_in_hse06_ev": 0.13, "unpaired_electrons": 0}], "unpaired_electrons_tried_in_either_method": [0, 2], "starts": {"HSE06": 3, "r²SCAN": 37}, "largest_force_ev_per_angstrom": 0.016, "relaxed_positions_of_atoms_that_moved_over_0.15_angstrom": {"O2": [10.28, 3.75, 7.35], "O3": [7.47, 6.37, 5.66], "O4": [7.8, 3.02, 11.17], "O5": [8.05, 11.54, 3.13], "O6": [7.77, 4.73, 8.89], "O7": [0.55, 8.02, 2.07], "O8": [5.96, 1.09, 9.49], "O9": [-0.35, 6.45, 6.0], "O10": [5.53, 9.76, 1.96], "O11": [1.61, 11.08, 7.14], "O14": [5.89, 6.87, 1.82], "O15": [4.0, 10.36, 9.08], "O16": [1.66, 8.0, 4.52], "O18": [11.15, 3.3, 1.96], "O19": [4.1, 8.39, 11.82], "O20": [3.62, 1.68, 7.99], "O21": [8.44, 1.16, 8.79], "O23": [2.11, 2.05, 3.26], "O26": [8.92, 7.48, 9.51], "O27": [6.69, 8.92, 8.02], "O30": [11.23, 1.79, 9.49], "O31": [1.36, 4.21, 8.73], "O32": [3.48, 1.33, 10.79], "O33": [2.63, 9.69, 2.35], "O34": [6.66, 3.93, 4.49], "O35": [11.38, 10.98, 10.3], "O36": [10.58, 11.91, 7.59], "O37": [2.94, 6.98, 2.11], "O38": [9.94, 2.52, 4.39], "O40": [2.27, 6.06, 5.93], "O41": [9.58, 6.91, 1.36], "O42": [9.16, 0.55, 11.11], "O46": [4.65, 3.89, 9.57], "O47": [4.68, 5.86, 4.97], "O48": [1.0, 6.85, 8.44], "O49": [-0.05, 9.0, 6.85], "O51": [1.12, 10.85, 4.6], "O52": [1.21, 2.55, 6.53], "O53": [10.01, 11.1, 5.22], "O54": [0.2, 0.79, 0.6], "O55": [2.1, 4.78, 11.31], "O57": [7.26, 9.97, 5.25], "O58": [5.02, 1.78, 3.67], "O59": [4.34, 8.07, 3.92], "O60": [6.0, 6.11, 10.36], "O63": [10.25, 5.28, 3.69], "Sr64": [5.59, 11.19, 3.94], "Sr65": [5.77, 8.24, 5.9], "Sr66": [11.31, 0.79, 3.39], "Sr68": [4.12, 5.47, 0.45], "Sr69": [2.01, 0.13, 9.24], "Sr71": [9.15, 6.0, 7.48], "Sr72": [0.4, 4.38, 5.06], "Sr74": [8.97, 1.7, 6.44], "Sr75": [2.77, 0.85, 5.63], "Sr76": [4.84, 8.11, 9.47], "Sr77": [5.98, 11.33, 7.67], "Sr80": [11.1, 8.63, 9.76], "Sr81": [4.72, 10.92, 11.43], "Sr84": [10.3, 2.72, 11.51], "Ti86": [1.02, 7.28, 6.59], "Ti87": [4.47, 2.07, 9.47], "Ti89": [9.76, 3.72, 3.04], "Ti90": [9.93, 0.19, 9.29], "Ti92": [11.66, 3.0, 8.18], "Ti94": [11.47, 10.67, 6.53], "Ti95": [6.06, 5.02, 8.93], "Ti96": [5.72, 2.57, 5.27], "Ti97": [8.66, 10.33, 4.26], "Ti99": [4.71, 8.16, 2.1], "Ti100": [3.04, 6.66, 4.18], "Ti102": [1.06, 5.56, 10.0], "Ti104": [6.08, 5.23, 5.84], "In105": [3.11, 9.54, 7.18]}}]}